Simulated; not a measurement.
{"material": "amorphous SiO₂", "defect": "La in place of Si", "method": "These results are calculated by density functional theory, in the hybrid HSE06 unless a key names another functional. The film is modelled by 6 periodic cells, with no surface, which were chosen from 12 for a low energy, a wide gap and few dangling bonds. First the learned potential PET-MAD-S 1.6 quenched them from the melt at about 80 K/ps, with springs to keep hot anions from pairing. r²SCAN then aged each by keeping whichever of over 100 local disturbances lowered it, and r²SCAN+rVV10 relaxed it to zero stress. Plain r²SCAN then relaxed its atoms once more. Each site is a random Si atom of a cell. The film only relaxes about the defect, and isn't melted or annealed with it, so an impurity that was there during growth may be bonded otherwise. Our plane-wave PAW DFT code relaxed each charge at fixed volume and spin, first in r²SCAN (500 eV) from distorted starts and from the neighbouring charges' structures, and then in HSE06 (450 eV) from the best of those, at the k-point (¼, ¼, ¼), with Γ too for the band edges. Spin–orbit coupling and zero-point motion are left out. Charged cells have Kumagai and Oba's correction, and vertical levels that of Gake et al., both in our own code, with the film's dielectric constants from perturbation theory in r²SCAN, at Γ in one to three of its cells.", "known_error": "In our tests, mostly on vacancies, H and main-group guests in oxides and nitrides, a site's thermodynamic level in HSE06 moved by 0.05 eV in VASP at the same structures (root mean square), by 0.2 in a cell four times as large, and by 0.2 with 60% more starts, which moved a mean of six sites by 0.1. Most hardly moved, and a few by 1 eV or more. Those starts moved HSE06's vertical levels by 0.4 eV, and formation energies in both HSE06 and r²SCAN by 0.2, apart from two sites in Si₃N₄. Where we compared them, HSE06's gaps of such cells lay from about 1.5 eV under measured ones (SiO₂ and AlN) to about 1 over (Nb₂O₅), so whether a level near an edge is in a real film's gap isn't settled.", "check_against_measurements": "In HSE06, eleven vertical levels in amorphous oxides were 0.9 eV from measured absorption, photoemission and detrapping energies (root mean square), which misses our bar of 0.6, though an absorption also has the attraction that these leave out. The error in a change was 1.2 eV, against 2.1 for predicting none. HSE06's thermodynamic levels in two silicate glasses failed against redox potentials in melts: under 80% of pairs were in order, and changes were worse than predicting none. A melt compensates each charge and these cells don't, and the errors follow the defect's charge, by about 1 eV for each unit.", "warnings": ["Some of these results are doubtful; see the notes after them."], "definitions": "A level is the Fermi level at which two relaxed charges are equal in energy, whatever barrier lies between them. A vertical level keeps the atoms of its first charge, and has no attraction between electron and hole. Each method's edges are its own highest filled and lowest empty levels of the same cell with nothing added. They can be tail states, and they and the film's own traps can lie on the miscoordinated atoms that a fast quench leaves. U is the level at which a charge gains an electron less that at which it loses one. It is given only at sites where every carrier is on or beside the defect, and the spin on the La changes in both steps with no bond between anions made or broken, so its mean needn't be the difference of the mean levels. A carrier counts as spread if under about half of it lies in a sphere of 15 atoms' volume. So small a cell can't hold a shallow, hydrogen-like state. A state with no unpaired electron is spin-restricted. Each method has its own state of each charge, which is the lowest that it found, except that one with a spread carrier has to be 0.7 eV lower to count, and one with a carrier trapped elsewhere 0.5 eV. Charges that weren't tried can be lower, as the film itself can trap further carriers. A bond is any contact within 0.45 Å of the covalent radii's sum that no third atom bridges at over 80°. Formation energies have the Fermi level at the method's own valence edge, and exchange atoms with double hcp La and Si. They leave out what the glass itself gained, where undoing the defect shows a gain. If the La held all the change, its formal valence would be the charge plus 4. An atom's spin or share is that in its Voronoi cell.", "charges_tried": ["0", "−1"], "site": "6 of 6", "place_angstrom": [9.32, 11.23, 5.64], "bonds_of_the_Si_that_was_there_in_r2scan": "O at 1.60, O at 1.60, O at 1.62, O at 1.63 Å", "the_host_cells_atoms_by_number_of_bonds_in_r2scan": {"O": {"2": 72}, "Si": {"4": 36}}, "structure_before_relaxing_made_from_the_r2scan_host": {"lattice_angstrom": [[11.895, -0.315, -0.535], [-0.315, 11.763, -0.245], [-0.535, -0.245, 11.568]], "positions_angstrom": {"O1": [7.01, 2.31, 7.44], "O2": [3.79, 7.68, 5.48], "O3": [6.27, 6.72, 5.61], "O4": [5.13, 6.77, 0.76], "O5": [3.93, 9.84, 2.13], "O6": [6.2, 2.15, 0.77], "O7": [4.77, 0.91, 2.58], "O8": [8.99, 0.63, 6.83], "O9": [10.83, 5.07, 5.82], "O10": [11.4, 1.51, 8.77], "O11": [4.18, 3.23, 3.4], "O12": [0.66, 2.2, 5.0], "O13": [10.05, 10.08, 6.47], "O14": [0.04, 6.63, 8.41], "O15": [2.13, 10.5, 0.28], "O16": [8.41, 5.44, 6.81], "O17": [2.08, 1.24, 6.97], "O18": [3.14, 10.77, 6.29], "O19": [2.69, 3.73, 0.5], "O20": [10.22, 3.77, 8.01], "O21": [8.09, 3.7, -0.16], "O22": [11.34, 9.87, 0.41], "O23": [8.19, 1.07, -0.55], "O24": [7.39, 6.51, 1.95], "O25": [7.14, 1.1, 5.07], "O26": [2.71, 5.65, 10.67], "O27": [1.07, 5.8, 0.58], "O28": [11.13, 7.71, 5.82], "O29": [10.66, 0.18, 4.89], "O30": [2.34, 1.82, 2.39], "O31": [4.39, 5.68, 4.0], "O32": [10.57, 6.44, 10.13], "O33": [2.72, 7.92, 7.86], "O34": [10.15, 0.17, 10.63], "O35": [3.76, 1.35, 0.21], "O36": [8.92, 3.07, 5.81], "O37": [5.31, 3.92, 5.64], "O38": [3.78, 5.61, 7.1], "O39": [8.96, 4.37, 2.26], "O40": [5.44, 11.28, 0.52], "O41": [9.53, -0.34, 1.28], "O42": [0.64, 4.11, 9.96], "O43": [2.88, 8.02, 0.55], "O44": [6.59, 4.36, 3.34], "O45": [10.07, 8.13, 8.19], "O46": [5.7, 10.63, 5.77], "O47": [10.46, 4.79, 0.2], "O48": [4.04, 7.93, 10.1], "O49": [5.84, 2.22, 9.77], "O50": [2.49, 10.02, 9.41], "O51": [0.55, 3.34, 7.46], "O52": [8.44, 6.0, 4.28], "O53": [2.68, 3.6, 5.96], "O54": [6.37, 9.0, 1.28], "O55": [4.45, 3.1, 7.88], "O56": [3.46, 1.0, 4.77], "O57": [0.42, 8.62, 10.13], "O58": [10.0, 2.28, 0.91], "O59": [5.52, 7.82, 3.32], "O60": [1.1, 1.72, 0.12], "O61": [11.25, 7.17, 1.14], "O62": [8.12, 10.59, 4.76], "O63": [6.15, 10.86, 3.13], "O64": [8.51, 7.96, 6.07], "O65": [1.36, 9.08, 2.39], "O66": [5.13, 0.51, 7.88], "O67": [4.7, 9.65, 8.07], "O68": [0.16, 11.23, 9.79], "O69": [-0.16, 0.5, 3.05], "O70": [0.94, 11.39, 4.85], "O71": [10.65, 9.41, 2.6], "O72": [1.41, 6.48, 6.14], "Si73": [6.69, 2.12, 11.11], "Si74": [2.58, 0.16, 5.86], "Si75": [11.22, 7.31, 8.96], "Si76": [-0.22, 8.99, 2.05], "Si77": [2.59, 9.38, 1.37], "Si78": [11.45, 6.03, 0.0], "Si79": [4.05, 4.07, 6.67], "Si80": [5.48, 10.26, 1.8], "Si81": [9.93, 8.48, 6.62], "Si82": [5.12, 0.99, 1.01], "Si83": [1.14, 10.05, 10.3], "Si84": [6.65, 11.24, 4.6], "Si85": [9.39, 3.79, 0.82], "Si86": [8.01, 1.81, 6.27], "Si87": [10.57, 10.74, 1.59], "Si88": [7.88, 6.53, 5.71], "Si89": [9.61, 0.86, 0.18], "Si90": [4.62, 10.83, 6.95], "Si91": [1.51, 4.69, 11.2], "Si92": [5.01, 7.03, 4.63], "Si93": [6.11, 7.49, 1.82], "Si94": [2.91, 6.91, 6.63], "Si95": [7.85, 5.31, 2.94], "Si96": [2.47, 2.16, 0.8], "Si97": [-0.25, 3.35, 8.85], "Si98": [0.13, 0.71, 4.62], "Si99": [1.46, 2.62, 6.36], "Si100": [9.59, 4.33, 6.61], "Si101": [5.17, 4.27, 4.07], "Si102": [5.61, 2.02, 8.21], "Si103": [-0.3, 0.79, 10.53], "Si104": [3.52, 8.88, 8.88], "Si105": [3.64, 1.73, 3.36], "Si106": [3.45, 6.96, 11.27], "Si107": [-0.07, 6.61, 6.78], "La108": [9.32, 11.23, 5.64]}}, "gap_in_hse06_ev": 7.48, "gap_in_r2scan_ev": 6.37, "levels": [{"charges": "0/−1", "above_valence_edge_in_hse06_ev": 2.91, "below_conduction_edge_in_hse06_ev": 4.57, "above_valence_edge_in_r2scan_ev": 2.1, "notes_on_hse06": ["Here the spin changes on the atoms beside the La, and hardly on the La itself."]}], "vertical_levels": [{"from_charge": "0", "to_charge": "−1", "above_valence_edge_in_hse06_ev": 4.93, "below_conduction_edge_in_hse06_ev": 2.55}, {"from_charge": "−1", "to_charge": "0", "above_valence_edge_in_hse06_ev": 1.3, "below_conduction_edge_in_hse06_ev": 6.18}], "states_in_hse06": [{"charge": "0", "unpaired_electrons": 1, "carriers": "on or beside the defect", "lowest_of_the_charges_tried_at_fermi_levels": "below 2.91 eV", "formation_energy_in_r2scan_ev": 3.1, "bonds_of_the_added_La": "O at 2.12, O at 2.18, O at 2.22, O at 2.68, O at 2.85 Å", "atoms_with_most_spin": [{"atom": "O62", "spin": 0.91, "from_the_added_atom_angstrom": 2.8, "bonds": "Si at 1.67, La at 2.85 Å"}], "other_minima": [{"uncorrected_energy_over_this_in_hse06_ev": 0.05, "unpaired_electrons": 1}], "unpaired_electrons_tried_in_either_method": [1], "starts": {"HSE06": 4, "r²SCAN": 9}, "largest_force_ev_per_angstrom": 0.017, "relaxed_positions_of_atoms_that_moved_over_0.15_angstrom": {"O1": [6.71, 2.61, 7.12], "O5": [4.0, 9.97, 1.96], "O6": [6.37, 2.26, 0.64], "O7": [5.03, 1.14, 2.59], "O8": [8.64, 0.87, 7.32], "O10": [11.28, 1.51, 8.87], "O11": [4.0, 3.33, 3.4], "O12": [0.74, 2.18, 4.82], "O13": [9.9, 9.73, 7.29], "O14": [0.18, 6.51, 8.46], "O19": [3.02, 3.63, 0.29], "O21": [8.35, 3.68, -0.27], "O22": [11.3, 9.64, 0.38], "O25": [7.31, 1.07, 5.04], "O27": [1.28, 5.49, 0.71], "O28": [11.0, 7.66, 6.03], "O29": [10.68, 0.17, 4.62], "O30": [2.51, 1.71, 2.24], "O31": [4.28, 5.76, 3.92], "O32": [10.88, 6.16, 10.32], "O34": [10.3, 0.19, 10.88], "O35": [4.01, 1.22, 0.16], "O37": [5.07, 4.0, 5.65], "O38": [3.66, 5.7, 7.13], "O39": [8.82, 4.31, 2.29], "O40": [5.76, 11.37, 0.63], "O41": [9.53, -0.49, 1.32], "O42": [0.77, 4.02, 9.89], "O45": [9.82, 7.4, 8.35], "O46": [5.81, 10.67, 5.87], "O47": [10.68, 4.63, 0.52], "O49": [6.07, 2.31, 9.63], "O51": [0.3, 3.04, 7.38], "O53": [2.49, 3.7, 6.09], "O55": [4.31, 3.2, 7.97], "O57": [0.22, 8.63, 10.01], "O58": [9.92, 2.17, 1.15], "O60": [1.34, 1.75, -0.01], "O61": [11.54, 7.0, 1.31], "O62": [8.23, 10.49, 4.96], "O64": [8.37, 7.87, 6.18], "O67": [4.65, 9.79, 8.12], "O69": [-0.03, 0.37, 2.82], "O70": [1.0, 11.38, 4.7], "Si73": [6.88, 2.16, 10.98], "Si75": [11.23, 7.04, 9.04], "Si76": [-0.11, 8.89, 2.1], "Si78": [11.7, 5.82, 0.21], "Si79": [3.89, 4.16, 6.74], "Si81": [9.75, 8.22, 6.94], "Si82": [5.38, 1.06, 1.02], "Si83": [1.01, 10.01, 10.24], "Si87": [10.61, 10.59, 1.55], "Si89": [9.63, 0.8, 0.32], "Si91": [1.68, 4.58, 11.14], "Si96": [2.73, 2.08, 0.68], "Si98": [0.15, 0.68, 4.4], "Si101": [5.01, 4.34, 4.07], "Si102": [5.56, 2.16, 8.13], "La108": [10.24, 11.7, 6.58]}}, {"charge": "−1", "unpaired_electrons": 0, "lowest_of_the_charges_tried_at_fermi_levels": "above 2.91 eV", "formation_energy_in_r2scan_ev": 5.2, "correction_included_in_hse06_ev": 0.22, "bonds_of_the_added_La": "O at 2.17, O at 2.23, O at 2.25, O at 2.26, O at 3.12 Å", "unpaired_electrons_tried_in_either_method": [0], "starts": {"HSE06": 2, "r²SCAN": 8}, "largest_force_ev_per_angstrom": 0.034, "relaxed_positions_of_atoms_that_moved_over_0.15_angstrom": {"O1": [6.66, 2.67, 7.27], "O5": [4.03, 9.93, 1.99], "O6": [6.41, 2.22, 0.73], "O7": [4.99, 1.08, 2.59], "O8": [8.55, 0.93, 7.42], "O11": [4.06, 3.24, 3.55], "O12": [0.88, 2.29, 4.74], "O13": [10.28, 9.72, 7.15], "O14": [0.19, 6.47, 8.44], "O19": [3.04, 3.64, 0.23], "O21": [8.32, 3.68, -0.24], "O22": [11.37, 9.64, 0.37], "O27": [1.27, 5.48, 0.67], "O28": [11.05, 7.55, 5.93], "O29": [10.6, 0.54, 4.26], "O30": [2.53, 1.8, 2.19], "O32": [10.85, 6.16, 10.29], "O33": [2.66, 8.05, 7.78], "O34": [10.32, 0.27, 10.8], "O35": [4.04, 1.23, 0.14], "O37": [5.15, 4.05, 5.75], "O38": [3.72, 5.74, 7.22], "O40": [5.75, 11.34, 0.63], "O41": [9.65, -0.45, 1.29], "O42": [0.76, 4.0, 9.86], "O44": [6.51, 4.33, 3.47], "O45": [9.9, 7.47, 8.32], "O47": [10.65, 4.67, 0.51], "O51": [0.36, 3.16, 7.31], "O53": [2.57, 3.78, 6.07], "O55": [4.26, 3.22, 8.05], "O56": [3.42, 0.86, 4.6], "O58": [9.98, 2.2, 1.12], "O60": [1.39, 1.74, -0.11], "O61": [11.56, 7.02, 1.28], "O62": [8.16, 10.57, 5.02], "O65": [1.51, 9.11, 2.42], "O66": [5.02, 0.65, 7.87], "O67": [4.64, 9.79, 8.11], "O69": [0.18, 0.38, 2.73], "O70": [0.81, 11.47, 4.84], "O71": [10.83, 9.37, 2.62], "Si73": [6.87, 2.13, 11.04], "Si75": [11.27, 7.03, 9.02], "Si76": [-0.07, 8.89, 2.1], "Si78": [11.7, 5.83, 0.18], "Si79": [3.94, 4.2, 6.81], "Si80": [5.64, 10.28, 1.87], "Si81": [9.89, 8.24, 6.87], "Si82": [5.38, 1.02, 1.03], "Si84": [6.77, 11.22, 4.74], "Si86": [7.81, 1.91, 6.42], "Si87": [10.72, 10.64, 1.53], "Si91": [1.67, 4.57, 11.09], "Si96": [2.75, 2.09, 0.62], "Si98": [0.18, 0.85, 4.3], "Si102": [5.49, 2.16, 8.21], "La108": [9.85, 11.58, 6.11]}}], "notes_on_the_results": {"warnings": ["HSE06 often shares a hole between two O in silica, as at five of our six sites of Al there, where spin resonance finds it on one."]}}